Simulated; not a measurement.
{"formula": "ZrO2", "space_group": "P4_2/nmc", "property": "a dopant's or impurity's charge states, levels and formation energy", "of": {"defect": "Pb on Zr's site"}, "series": ["Guests on Zr's site in ZrO2 (P4_2/nmc)", "Pb on Zr's site in different crystals"], "results": {"r²SCAN": {"method": {"name": "r²SCAN supercell at one k-point, searched from several starting structures in PBEsol, corrected for its size, and set against HSE06's band edges, with the energies of the states that are stable or nearly so from a larger supercell of 144 atoms", "program": "VASP 6.6.1 for the supercells and the alignment of the band edges, and our DFT code for the host's permittivities, gap in HSE06 and competing phases, with our own scripts for the search, the relaxations and the size correction", "known_error": "As it's run here, against 16 measured levels of s and p elements on a site (12 in Si or Ge), this method was 0.09 eV off on average, or 7% of the gap (34% at worst), where guessing mid-gap is 31% off. That passed our mark. It gave no value for 2 more. The tests of the method as it's run here weren't blind: the calculation, and our rules for which values count, were refined after results on those cases had been seen, though nothing was fitted to them. Formation energies were checked only for 8 interstitial 3d metals in Si, and were 0.43 eV (16%) from measured ones on average, and mostly too low.", "formation_energies": "They are VASP's, all lowered by 0.09 eV, which is our DFT code's difference from it on single points at a charge of 0, each with its own elements. That is because VASP's PAW files here are lighter."}, "values": {"host_band_gap_in_HSE06_eV": 5.71, "stable_charges": [0, -2], "further_charges_may_be_stable": true, "transition_levels": [{"charges": "0/-2", "above_valence_band_eV": 3.07, "below_conduction_band_eV": 2.64}], "formation_energy_with_fermi_level_at_valence_band_top_eV": {"0": 1.08, "-1": 4.41, "-2": 7.22}, "formation_energy_with_fermi_level_in_mid_gap_eV": 1.08, "growth_for_these_energies": {"favours_the_defect": "most", "chemical_potentials_from_elements_at_0_K_eV": {"Pb": -1.39, "Zr": -8.96}, "in_equilibrium_with": ["O₂ gas at 1000 K and 1 bar", "solid PbO from the Materials Project"]}}, "bader_charges": {"method": "Bader's partition of r²SCAN's density in our DFT code, on VASP's structures and spins, in units of e. They are usually much smaller than formal charges.", "by_the_cell's_charge": {"+2": {"guest": 2.22, "atom_that_it_replaces": 2.7, "nearest_neighbours": [{"element": "O", "count": 7, "mean_charge": -1.28, "in_the_perfect_crystal": -1.35}]}, "0": {"guest": 2.22, "atom_that_it_replaces": 2.7, "nearest_neighbours": [{"element": "O", "count": 8, "mean_charge": -1.3, "in_the_perfect_crystal": -1.35}]}, "−2": {"guest": 1.45, "atom_that_it_replaces": 2.7, "nearest_neighbours": [{"element": "O", "count": 8, "mean_charge": -1.36, "in_the_perfect_crystal": -1.35}]}}}, "second_code": {"method": "Our DFT code repeated the stable states in r²SCAN as single points on VASP's structures and spins, with its own PAW files and its own energies of the elements. It then searched each for a lower electronic state, with the spin free and the atoms held. The structures, the band edges, any change in a larger supercell and any hydrogen-like estimate are taken from the first calculation, so those aren't checked.", "levels_above_valence_band": {"(0/−2)": {"VASP_eV": 3.07, "dft_eV": 3.07, "difference_as_percent_of_the_gap": 0.1}}, "formation_energy_from_the_elements_in_mid_gap": {"VASP_eV": 8.73, "dft_eV": 8.65, "difference_as_percent": -1.0}, "search_by_charge": {"+2": "It found no state more than 0.05 eV lower.", "0": "It found no state more than 0.05 eV lower.", "−2": "It found no state more than 0.05 eV lower."}}, "g0w0": {"method": "Our DFT code ran G₀W₀ from r²SCAN, without spin–orbit coupling, on the host's own cell, with a k-mesh of 4×4×3, and on the defect's closed shells, with the supercell's 60 sites and one k-point. A closed shell's quasiparticle gives the level with the atoms held, and our own code corrects that for the cell's size, taking its charge as a point. VASP's energy of the relaxation that follows is added where an electron leaves, and subtracted where one arrives. A level that takes several electrons at once is the mean of its steps. These levels weren't converged in the cell's size or checked against measurements, and a d or f level can depend strongly on the functional from which G₀W₀ starts.", "host's_gap_eV": 6.01, "levels": {"(0/−2)": {"r²SCAN's_level_as_percent_of_HSE06's_gap": 54, "G₀W₀'s_level_above_its_valence_band_eV": 2.99, "as_percent_of_its_gap": 50, "steps": [{"from_charge": 0, "to_charge": -1, "G₀W₀'s_level_with_the_atoms_held_eV": 4.47, "r²SCAN's_relaxation_energy_eV": 1.12, "change_in_a_larger_supercell_eV": -0.01}, {"from_charge": -2, "to_charge": -1, "G₀W₀'s_level_with_the_atoms_held_eV": 1.73, "r²SCAN's_relaxation_energy_eV": 0.88, "change_in_a_larger_supercell_eV": 0.02}]}}}}, "HSE06": {"method": {"name": "HSE06 supercell at one k-point, with the atoms relaxed from where r²SCAN left them after a search in PBEsol, and corrected for its size, with r²SCAN's changes of energy in a larger supercell of 144 atoms", "program": "Our DFT code, after the semilocal runs in VASP 6.6.1, with our own scripts for the search, the relaxations and the size correction", "known_error": "As it's run here, against 18 measured levels of s and p elements on a site (13 in Si or Ge), this method was 0.08 eV off on average, or 9% of the gap (36% at worst), and mostly too high, where guessing mid-gap is 32% off. That passed our mark. The tests of the method as it's run here weren't blind: the calculation, and our rules for which values count, were refined after results on those cases had been seen, though nothing was fitted to them."}, "values": {"host_band_gap_eV": 5.71, "stable_charges": null, "transition_levels": [{"charges": "+2/0", "above_valence_band_eV": null, "below_conduction_band_eV": null}, {"charges": "0/-2", "above_valence_band_eV": 3.01, "below_conduction_band_eV": 2.7}]}}, "DD-RSH-CAM": {"method": {"name": "DD-RSH-CAM supercell at one k-point, with the atoms relaxed from where r²SCAN left them after a search in PBEsol, and corrected for its size, with r²SCAN's changes of energy in a larger supercell of 144 atoms", "program": "Our DFT code, after the semilocal runs in VASP 6.6.1, with our own scripts for the search, the relaxations and the size correction", "known_error": "As it's run here, against 16 measured levels of s and p elements on a site (13 in Si or Ge), this method was 0.10 eV off on average, or 10% of the gap (42% at worst), and mostly too high, where guessing mid-gap is 31% off. That passed our mark. It gave no value for 2 more. The tests of the method as it's run here weren't blind: the calculation, and our rules for which values count, were refined after results on those cases had been seen, though nothing was fitted to them."}, "values": {"host_band_gap_eV": 6.64, "stable_charges": null, "transition_levels": [{"charges": "+2/0", "above_valence_band_eV": null, "below_conduction_band_eV": null}, {"charges": "0/-2", "above_valence_band_eV": 3.6, "below_conduction_band_eV": 3.04}]}}}, "formation_energy_from_the_elements_in_mid_gap": {"about": "The guest comes from its element at 0 K, and any atom that it replaces returns to its own, so no compound limits their chemical potentials. The Fermi level is in the middle of HSE06's gap, and each method has its own lowest charge there. The elements have r²SCAN's structures and magnetic orders in each method, but for weak moments and moves worth under 0.05 eV, and any change that r²SCAN found in a larger supercell is added in each. Unless it's noted otherwise, the r²SCAN and rev-vdW-DF2 values are VASP's, shifted by our DFT code's difference from it on single points in r²SCAN. The HSE06 value comes from the same code and supercells as its levels, with no dispersion forces. The rev-vdW-DF2 value comes from single points in VASP on r²SCAN's structures and spins, at each charge within 0.5 eV of the lowest in r²SCAN. HSE06's and rev-vdW-DF2's formation energies haven't been checked against measurements.", "r²SCAN": {"program": "VASP, shifted towards our DFT code", "charge": 0, "energy_eV": 8.65}, "HSE06": {"no_value": "It isn't settled in this method."}, "rev-vdW-DF2": {"program": "VASP, shifted towards our DFT code", "charge": 0, "energy_eV": 8.36}, "agreement": {"on_the_sign": "they agree", "spread_eV": 0.29, "spread_as_percent_of_the_mean_size": 3}}, "explaining_quantities": {"about": "These are for the first supercell, and the charges that came out stable, except those whose energy is only an estimate. Each functional relaxes from the last one's structure, and stops once it's predicted to gain under 8 meV more (16 in r²SCAN, after its first step), so distances may be a few hundredths of an Å off its own minimum, or still the last one's. One k-point can split bonds that should be equal, by as much as 6% for a soft centre in a narrow gap, and so a splitting of that size doesn't show a real distortion. A guest's move off its site may be false too. Orbitals are Kohn–Sham ones at the supercell's one k-point, which misses the band edges, and count from that functional's own valence-band top with no correction for the cell's charge, so they aren't transition levels. The nearest atoms needn't all be bonded.", "host_band_edges_on_r²SCAN's_structure_with_the_mean_potentials_aligned": {"r²SCAN": {"valence_band_top_eV": 0.0, "conduction_band_bottom_eV": 4.59}, "HSE06": {"valence_band_top_eV": -0.72, "conduction_band_bottom_eV": 4.99}}, "host_static_permittivity_in_r²SCAN_principal_values": [18.0, 76.2, 76.2], "r²SCAN": {"moments_and_shares": "within VASP's atomic spheres", "nearest_atoms_of_the_replaced_atom_Å": {"O": [2.08, 2.08, 2.08, 2.08, 2.39, 2.39, 2.39, 2.39]}, "by_charge": {"+2": {"is_settled": false, "nearest_atoms_Å": {"O": [2.1, 2.1, 2.12, 2.13, 2.39, 2.4, 2.41, 3.35]}, "guest_off_its_site_Å": 0.05, "largest_move_of_a_host_atom_Å": 1.2, "the_cell's_moment_μB": 0, "highest_filled_orbital": {"eV": 0.0, "percent_on_the_guest": 0}, "lowest_empty_orbital": {"eV": 3.24, "percent_on_the_guest": 33}}, "0": {"nearest_atoms_Å": {"O": [2.11, 2.11, 2.11, 2.11, 2.47, 2.47, 2.48, 2.48]}, "guest_off_its_site_Å": 0.0, "largest_move_of_a_host_atom_Å": 0.09, "the_cell's_moment_μB": 0, "highest_filled_orbital": {"eV": -0.07, "percent_on_the_guest": 0}, "lowest_empty_orbital": {"eV": 3.18, "percent_on_the_guest": 35}}, "-2": {"no_atom_moved_in_this_functional": true, "nearest_atoms_Å": {"O": [2.38, 2.38, 2.39, 2.4, 2.52, 2.53, 2.54, 2.54]}, "guest_off_its_site_Å": 0.01, "largest_move_of_a_host_atom_Å": 0.32, "the_cell's_moment_μB": 0, "highest_filled_orbital": {"eV": 1.55, "percent_on_the_guest": 33}, "lowest_empty_orbital": {"eV": 4.76, "percent_on_the_guest": 0}}}}, "HSE06": {"moments_and_shares": "Hirshfeld's and Voronoi's, in our DFT code", "nearest_atoms_of_the_replaced_atom_Å": {"O": [2.07, 2.07, 2.07, 2.07, 2.4, 2.4, 2.4, 2.4]}, "by_charge": {"+2": {"is_settled": false, "nearest_atoms_Å": {"O": [2.07, 2.09, 2.11, 2.11, 2.42, 2.43, 2.44, 3.38]}, "guest_off_its_site_Å": 0.05, "largest_move_of_a_host_atom_Å": 1.21, "the_cell's_moment_μB": 0, "highest_filled_orbital": {"eV": 0.0, "percent_on_the_guest": 0}, "lowest_empty_orbital": {"eV": 4.46, "percent_on_the_guest": 28}}, "0": {"is_settled": false, "nearest_atoms_Å": {"O": [2.1, 2.09, 2.09, 2.1, 2.49, 2.49, 2.49, 2.49]}, "guest_off_its_site_Å": 0.0, "largest_move_of_a_host_atom_Å": 0.1, "the_cell's_moment_μB": 0, "highest_filled_orbital": {"eV": -0.07, "percent_on_the_guest": 0}, "lowest_empty_orbital": {"eV": 4.35, "percent_on_the_guest": 29}}, "-2": {"is_settled": false, "nearest_atoms_Å": {"O": [2.4, 2.4, 2.4, 2.4, 2.55, 2.55, 2.55, 2.55]}, "guest_off_its_site_Å": 0.0, "largest_move_of_a_host_atom_Å": 0.34, "the_cell's_moment_μB": 0, "highest_filled_orbital": {"eV": 1.71, "percent_on_the_guest": 28}, "lowest_empty_orbital": {"eV": 5.89, "percent_on_the_guest": 0}}}}, "DD-RSH-CAM": {"moments_and_shares": "Hirshfeld's and Voronoi's, in our DFT code", "nearest_atoms_of_the_replaced_atom_Å": {"O": [2.06, 2.06, 2.06, 2.06, 2.41, 2.41, 2.41, 2.41]}, "by_charge": {"+2": {"is_settled": false, "nearest_atoms_Å": {"O": [2.06, 2.08, 2.1, 2.11, 2.43, 2.44, 2.46, 3.4]}, "guest_off_its_site_Å": 0.04, "largest_move_of_a_host_atom_Å": 1.22, "the_cell's_moment_μB": 0, "highest_filled_orbital": {"eV": -0.04, "percent_on_the_guest": 0}, "lowest_empty_orbital": {"eV": 5.41, "percent_on_the_guest": 29}}, "0": {"is_settled": false, "nearest_atoms_Å": {"O": [2.08, 2.08, 2.08, 2.09, 2.5, 2.5, 2.5, 2.5]}, "guest_off_its_site_Å": 0.0, "largest_move_of_a_host_atom_Å": 0.09, "the_cell's_moment_μB": 0, "highest_filled_orbital": {"eV": -0.08, "percent_on_the_guest": 0}, "lowest_empty_orbital": {"eV": 5.36, "percent_on_the_guest": 30}}, "-2": {"is_settled": false, "nearest_atoms_Å": {"O": [2.4, 2.4, 2.4, 2.4, 2.54, 2.54, 2.55, 2.55]}, "guest_off_its_site_Å": 0.0, "largest_move_of_a_host_atom_Å": 0.34, "the_cell's_moment_μB": 0, "highest_filled_orbital": {"eV": 1.99, "percent_on_the_guest": 31}, "lowest_empty_orbital": {"eV": 6.82, "percent_on_the_guest": 0}}}}}, "structure": {"host": {"relaxed_in": "r²SCAN", "relaxed_by": "our DFT code", "origin_choice": 2, "cell": {"a": 3.601, "c": 5.227}, "sites": [["Zr", "2a", 0.75, 0.25, 0.75], ["O", "4d", 0.25, 0.25, 0.0532]], "starting_structure": "a calculated one from the Materials Project"}, "defect_in_r²SCAN": {"supercell_vectors_Å": [[3.601, 7.202, -5.227], [3.601, 7.202, 5.227], [7.202, -3.601, -5.227]], "the_16_nearest_atoms_from_the_guest_by_charge_Å": {"+2, not settled": [["O", 1.8, -0.02, -1.07], ["O", -1.86, 0.0, -0.99], ["O", -0.22, 1.76, 1.16], ["O", -0.22, -1.77, 1.17], ["O", 1.78, 0.02, 1.6], ["O", -0.02, 1.84, -1.55], ["O", -0.02, -1.86, -1.54], ["O", -1.82, -0.01, 2.82], ["Zr", 1.78, 1.67, -2.6], ["Zr", 3.58, 0.02, 0.05], ["Zr", -0.08, -3.62, 0.01], ["Zr", -0.08, 3.63, 0.03], ["Zr", 1.73, -1.73, 2.69], ["Zr", 1.78, -1.9, -2.54], ["Zr", -1.83, 1.8, -2.59], ["Zr", 1.74, 1.81, 2.67]], "0": [["O", 0.0, 1.82, 1.07], ["O", 0.0, -1.82, 1.07], ["O", -1.82, 0.0, -1.08], ["O", 1.82, 0.0, -1.08], ["O", -1.88, 0.0, 1.61], ["O", 1.88, 0.0, 1.61], ["O", 0.0, 1.88, -1.61], ["O", 0.0, -1.88, -1.61], ["Zr", -3.62, -0.01, 0.02], ["Zr", 0.01, -3.62, -0.02], ["Zr", 3.62, 0.01, 0.02], ["Zr", 0.0, 3.62, -0.02], ["Zr", 1.8, 1.81, 2.62], ["Zr", -1.8, -1.81, 2.62], ["Zr", 1.81, -1.8, -2.62], ["Zr", -1.81, 1.8, -2.63]], "-2": [["O", -0.01, 2.03, 1.24], ["O", -2.04, 0.0, -1.24], ["O", 2.04, 0.01, -1.24], ["O", 0.0, -2.05, 1.24], ["O", 0.0, 1.93, -1.62], ["O", 1.94, -0.01, 1.63], ["O", -0.01, -1.95, -1.62], ["O", -1.95, -0.01, 1.63], ["Zr", 0.02, 3.59, -0.05], ["Zr", 3.6, -0.03, 0.06], ["Zr", -3.6, 0.01, 0.05], ["Zr", -0.03, -3.6, -0.06], ["Zr", 1.73, 1.8, 2.65], ["Zr", -1.81, 1.74, -2.64], ["Zr", 1.8, -1.75, -2.64], ["Zr", -1.75, -1.81, 2.65]]}}}, "notes": {"on all the methods": ["Charges from +2 to −2 were calculated, in a supercell of 60 atoms whose images lie 9.6 Å apart. There, at one mean-value k-point, away from Γ, VASP relaxed 50 defect structures with PBEsol, and then, with r²SCAN, the best at each charge that the defect held. A relaxation stops, often at its first step in the second functional, once it is predicted to gain under 4 meV more in the first or 8 meV in the second (16 after its first step), and that gain is counted. One that runs out of steps may have up to 50 meV left. The size correction (after Kumagai and Oba) uses a static permittivity of 18 to 76 by axis. Of the structures in PBEsol, 24 began from random distortions, at charges of +2, 0, −1 and −2, and ten of these came to no usable end. Where PBEsol left other forms near the best there, the lowest few were relaxed in r²SCAN too. Last, three in PBEsol began from the best structure of a nearby charge. That stage, with its finds carried to nearby charges, lowered the first supercell's own state by 0.31 eV at +2 and 0.63 eV at +1.", "Spin–orbit coupling is left out, and could move a level in the 6p shell of Pb by half an eV or more, though hardly one in its 6s shell.", "An electron that might trap itself beside it wasn't sought.", "This Pb has no valence electron left to give once the defect's charge is 0, so at +2 the further holes are on the host's atoms.", "Only the nearest neighbours are listed, so longer bonds may be left out.", "Every value leaves out spin–orbit coupling, which in r²SCAN hardly changes the host's gap.", "The host was relaxed with its symmetry kept. On a coarser k-mesh that both codes took, VASP's gap with the supercell's PAW files differs from our DFT code's in HSE06 by +0.002 eV (+0.0%), and in DD-RSH-CAM by +0.007 eV (+0.1%).", "DD-RSH-CAM's share of exact exchange comes from the electronic permittivity in r²SCAN, and wasn't made self-consistent. Fitted to the screening in the random-phase approximation on r²SCAN's bands, its inverse range is 1.49 Å⁻¹.", "The search can still miss a lower structure. In 91 settled defects of a random sample, twelve further random starting structures at each charge that they held lowered the least energy at some Fermi level by over 0.1 eV in 11, in r²SCAN's first supercell. The median of those falls was 0.4 eV (17% of the gap), and the largest 1.9 eV. Counting unstable charges too, 27 of 424 states fell by over 0.1 eV. This record's values include no such further random structures.", "At a charge of +2, the stage with random starts replaced the search's earlier state, for a gain of under 0.5 eV. That earlier state didn't go on to any larger supercell or hybrid, where it could be the lower. ", "To scale any error here, 0.1 eV is 1.8% of this crystal's gap in HSE06. The tests and other runs of ours that the methods' notes cite mostly used earlier builds of the programs."], "on r²SCAN": ["Aligned by the mean electrostatic potential, HSE06's valence-band top lies 0.72 eV below r²SCAN's, and its conduction-band bottom 0.40 eV above r²SCAN's, whose gap is 4.59 eV with the supercell's settings. Unless it is said below, a deep level stays put while those edges move, so its depth changes by that edge's shift.", "With r²SCAN, VASP also relaxed the states that are stable or nearly so in a larger supercell, of 144 atoms whose images lie 12.7 Å apart, and corrected them likewise. That changed their energies by −0.15 eV at +2, −0.11 eV at +1, 0.00 eV at 0, 0.00 eV at −1 and +0.02 eV at −2. The results include those changes, while the structures and the relaxation that follows a capture are the first cell's. Any other charge takes the change of the nearest one that was repeated. Counting from the valence-band top, the first cell alone gave (+2/0) at 1.24 eV; (0/−2) at 3.06 eV. Not all of that is settled.", "The level (0/−2) takes more than one electron at once (negative U), and there the charge −1 lies 0.26 eV higher.", "At a charge of 0, it has 8 O at 2.11 to 2.48 Å, where Zr had 8 O at 2.07 to 2.40 Å. At a charge of +2, it has 7 O at 2.10 to 2.41 Å, where Zr had 8 O at 2.07 to 2.40 Å (of which 1 O is now 3.35 Å away), and one O atom has moved 1.2 Å away from the defect's site, and two O have formed a bond of 1.48 Å. At a charge of −2, it has 8 O at 2.38 to 2.54 Å, where Zr had 8 O at 2.07 to 2.40 Å.", "At a charge of −1 the defect can capture an electron from the conduction-band bottom, which frees 2.90 eV. Of that relaxation, 0.40 eV is the correction for the cell's size, mostly for the ions' polarisation beyond it. The motion and its forces are only those within the cell. By the forces that set off that motion, the phonons' mean energy is 62 meV, and so the Huang–Rhys factor is 16. That makes the band 0.58 eV wide at half its height in the cold, and 0.63 eV at 300 K. The two states' parabolas cross 0.96 eV up, which is the classical barrier to capture without light. Any error in HSE06's gap passes into these energies. This capture is at the level (−1/−2), 2.81 eV above the valence-band top and 2.90 eV below the conduction-band bottom. That isn't among the levels above, since the state at a charge of −1 misses being stable by 0.26 eV where it comes nearest. In that state, with one unpaired electron and 33% of the atoms' spin on one Pb, it has 8 O at 2.26 to 2.50 Å, where Zr had 8 O at 2.07 to 2.40 Å. Stiff modes rule the phonons' mean energy, so the Huang–Rhys factor is a lower bound. In our tests of an earlier version of this method in GaN, emission peaks were 0.15 to 0.9 eV too low, or 4 to 26% of its gap.", "At a charge of +2, but for the move of the valence-band top to HSE06's, holes are bound hardly more deeply than in the perfect crystal, if at all, and may lie on the host. So that charge isn't counted. Whether a charge more positive than 0 is stable isn't known, since that turns on an energy that this method can't give.", "These numbers aren't settled, and are only for information. With the Fermi level at the valence-band top, the formation energy came out at −1.56 eV at a charge of +2 and 0.58 eV at +1. Counted from the valence-band top, the runs put the level (+2/0) at 1.32 eV.", "O₂ is taken as no richer than at 1000 K and 1 bar, and all else is at 0 K. With the Fermi level less than 2.10 eV below the conduction-band bottom its energy is below zero, so it would form until it had pushed the Fermi level back.", "HSE06 often makes so wide a gap too narrow, by a few tenths of an eV or, in the widest, by over 2 eV, so levels may lie further from one edge or both than is given, and one just inside the true gap may be missed. The edges' error also passes into the formation energies of charged states, and of those with a shallow or localised carrier.", "The chemical potentials rest on energies at 0 K in r²SCAN, by our DFT code, of the elements, the host and any competing phases, each relaxed within its symmetry and searched for lower magnetic states in small cells. Those phases were picked from lists of known and predicted crystals by earlier calculations and learned potentials' estimates, so one may have been missed. Unmeasured cells that seem to be only the host with a little of the guest weren't counted.", "Between the charges +2 and 0 this Pb's Bader charge changes by only 0.01 e, so the carriers that make that difference probably lie mostly on the host's atoms."], "on HSE06": ["Our DFT code then relaxed the perfect cell and six of the defect's structures in HSE06, on the same lattice. The perfect cell's atoms moved by up to 0.02 Å, which gained 0.02 eV, and the defect's structures were given the same moves beforehand. The valence-band top and the gap of 5.71 eV are HSE06's by our DFT code for the crystal's own cell, whose atoms were relaxed likewise, but on a k-mesh and with its symmetry kept. That hardly changed the gap.", "The study in r²SCAN has these doubts. At a charge of +2, but for the move of the valence-band top to HSE06's, holes are bound hardly more deeply than in the perfect crystal, if at all, and may lie on the host. So that charge isn't counted. Whether a charge more positive than 0 is stable isn't known, since that turns on an energy that this method can't give. The hybrid started only from its structures, so a level beside a charge of +2 isn't settled here either.", "At each structure's end our DFT code searched for a lower electronic state, with the net spin free. The atoms were held in that search, so it can miss a state that is lower only once they have moved. For the states that count it found none more than 0.03 eV lower.", "With r²SCAN, VASP also relaxed the states that are stable or nearly so in a larger supercell, of 144 atoms whose images lie 12.7 Å apart, and corrected them likewise. That changed their energies by −0.15 eV at +2, −0.11 eV at +1, 0.00 eV at 0, 0.00 eV at −1 and +0.02 eV at −2. HSE06 wasn't run in that cell, and its energies at those charges are given the same changes. Any other charge takes the change of the nearest one that was repeated.", "As the Fermi level rises through the gap, the defect's charge seems to go from +2 to 0, then −2. (+2/0) isn't settled, and came out 1.47 eV above the valence-band top and 4.24 eV below the conduction-band bottom. It takes more than one electron at once (negative U), and there the charge +1 lies 0.93 eV higher. (0/−2) lies 3.01 eV above the valence-band top and 2.70 eV below the conduction-band bottom. It takes more than one electron at once (negative U), and there the charge −1 lies 0.36 eV higher.", "Counting from the valence-band top, the study from r²SCAN's energies, in the same gap, has (+2/0) at 1.32 eV; (0/−2) at 3.07 eV. Not all of that study's levels are settled.", "At a charge of 0, it has 8 O at 2.09 to 2.49 Å, where Zr had 8 O at 2.07 to 2.41 Å. At a charge of +2, it has 7 O at 2.07 to 2.44 Å, where Zr had 8 O at 2.07 to 2.41 Å (of which 1 O is now 3.38 Å away), and one O atom has moved 1.2 Å away from the defect's site, and two O have formed a bond of 1.45 Å. At a charge of −2, it has 8 O at 2.40 to 2.55 Å, where Zr had 8 O at 2.07 to 2.41 Å.", "The defect's own relaxation in HSE06 gained 0.05 eV at +2, 0.03 eV at +1, 0.01 eV at 0, 0.01 eV at −1 and 0.01 eV at −2.", "The following capture's numbers are only for information, and aren't settled, since one of its two states isn't counted as stable. At a charge of −1 the defect can capture an electron from the conduction-band bottom, which frees 3.06 eV. The atoms then move, by 2.2 amu^½ Å in mass-weighted distance, and give 1.24 eV to phonons, so the emission peaks at 1.82 eV. Of that relaxation, 0.44 eV is the correction for the cell's size, mostly for the ions' polarisation beyond it. The motion and its forces are only those within the cell. By the forces that set off that motion, the phonons' mean energy is 63 meV, and so the Huang–Rhys factor is 20. That makes the band 0.66 eV wide at half its height in the cold, and 0.72 eV at 300 K. The two states' parabolas cross 0.67 eV up, which is the classical barrier to capture without light. Any error in HSE06's gap passes into these energies. This capture is at the level (−1/−2), 2.65 eV above the valence-band top and 3.06 eV below the conduction-band bottom. That isn't among the levels above, since the state at a charge of −1 misses being stable by 0.36 eV where it comes nearest. In that state, with one unpaired electron and 31% of the atoms' spin on one Pb, it has 8 O at 2.24 to 2.52 Å, where Zr had 8 O at 2.07 to 2.41 Å.", "HSE06 often makes so wide a gap too narrow, by a few tenths of an eV or, in the widest, by over 2 eV, so levels may lie further from one edge or both than is given, and one just inside the true gap may be missed.", "At a charge of +2, some of the holes are in a bond between the host's own O atoms. In HSE06 the lowest such bond that we found in the perfect crystal, calculated likewise, has its own level (+2/0) 1.36 eV above the valence-band top."], "on DD-RSH-CAM": ["Our DFT code then relaxed the perfect cell and six of the defect's structures in DD-RSH-CAM, on the same lattice. The perfect cell's atoms moved by up to 0.03 Å, which gained 0.08 eV, and the defect's structures were given the same moves beforehand. The valence-band top and the gap of 6.64 eV are DD-RSH-CAM's by our DFT code for the crystal's own cell, whose atoms were relaxed likewise, but on a k-mesh and with its symmetry kept. That widened the gap by 0.03 eV. DD-RSH-CAM's share of exact exchange falls from 100% at short range to 20% at long range, which is the inverse of the crystal's electronic permittivity, and is half way between at 0.3 Å. Where a band edge is made of d levels whose shell isn't full, DD-RSH-CAM's gap can be far too wide: by 1 to 3 eV in the monoxides from MnO to NiO (Liu et al., 2020, J. Phys.: Condens. Matter 32, 015502). In our tests it is 0.7 eV too wide in TiO₂, whose shell is empty, and in LiCoO₂, whose cobalt has no moment, it is 6.5 eV where HSE06 gives 4.2.", "The study in r²SCAN has these doubts. At a charge of +2, but for the move of the valence-band top to HSE06's, holes are bound hardly more deeply than in the perfect crystal, if at all, and may lie on the host. So that charge isn't counted. Whether a charge more positive than 0 is stable isn't known, since that turns on an energy that this method can't give. The hybrid started only from its structures, so a level beside a charge of +2 isn't settled here either.", "At each structure's end our DFT code searched for a lower electronic state, with the net spin free. The atoms were held in that search, so it can miss a state that is lower only once they have moved. For the states that count it found none more than 0.03 eV lower.", "With r²SCAN, VASP also relaxed the states that are stable or nearly so in a larger supercell, of 144 atoms whose images lie 12.7 Å apart, and corrected them likewise. That changed their energies by −0.15 eV at +2, −0.11 eV at +1, 0.00 eV at 0, 0.00 eV at −1 and +0.02 eV at −2. DD-RSH-CAM wasn't run in that cell, and its energies at those charges are given the same changes. Any other charge takes the change of the nearest one that was repeated.", "As the Fermi level rises through the gap, the defect's charge seems to go from +2 to 0, then −2. (+2/0) isn't settled, and came out 2.09 eV above the valence-band top and 4.55 eV below the conduction-band bottom. It takes more than one electron at once (negative U), and there the charge +1 lies 0.80 eV higher. (0/−2) lies 3.60 eV above the valence-band top and 3.04 eV below the conduction-band bottom. It takes more than one electron at once (negative U), and there the charge −1 lies 0.39 eV higher.", "Counting from the valence-band top, the study from r²SCAN's energies, in HSE06's gap of 5.7 eV, has (+2/0) at 1.32 eV; (0/−2) at 3.07 eV. That puts (+2/0) 4.39 eV and (0/−2) 2.64 eV below HSE06's conduction-band bottom. Not all of that study's levels are settled.", "At a charge of 0, it has 8 O at 2.08 to 2.50 Å, where Zr had 8 O at 2.06 to 2.42 Å. At a charge of +2, it has 7 O at 2.06 to 2.46 Å, where Zr had 8 O at 2.06 to 2.42 Å (of which 1 O is now 3.40 Å away), and one O atom has moved 1.2 Å away from the defect's site, and two O have formed a bond of 1.42 Å. At a charge of −2, it has 8 O at 2.40 to 2.55 Å, where Zr had 8 O at 2.06 to 2.42 Å.", "The defect's own relaxation in DD-RSH-CAM gained 0.09 eV at +2, 0.09 eV at +1, 0.01 eV at 0, 0.01 eV at −1 and 0.05 eV at −2.", "The following capture's numbers are only for information, and aren't settled, since one of its two states isn't counted as stable. At a charge of −1 the defect can capture an electron from the conduction-band bottom, which frees 3.42 eV. The atoms then move, by 2.6 amu^½ Å in mass-weighted distance, and give 1.34 eV to phonons, so the emission peaks at 2.08 eV. Of that relaxation, 0.44 eV is the correction for the cell's size, mostly for the ions' polarisation beyond it. The motion and its forces are only those within the cell. By the forces that set off that motion, the phonons' mean energy is 62 meV, and so the Huang–Rhys factor is 22. That makes the band 0.68 eV wide at half its height in the cold, and 0.74 eV at 300 K. The two states' parabolas cross 0.81 eV up, which is the classical barrier to capture without light. Any error in DD-RSH-CAM's gap passes into these energies. This capture is at the level (−1/−2), 3.22 eV above the valence-band top and 3.42 eV below the conduction-band bottom. That isn't among the levels above, since the state at a charge of −1 misses being stable by 0.39 eV where it comes nearest. In that state, with one unpaired electron and 32% of the atoms' spin on one Pb, it has 8 O at 2.23 to 2.53 Å, where Zr had 8 O at 2.06 to 2.42 Å.", "At a charge of +2, some of the holes are in a bond between the host's own O atoms. In DD-RSH-CAM the lowest such bond that we found in the perfect crystal, calculated likewise, has its own level (+2/0) 1.98 eV above the valence-band top."]}, "run_times": ["HSE06 single point, with a search for lower states, in our DFT code, 2 runs (60 atoms): 112 to 186 s each on 8 vCPUs (AMD EPYC, Intel Xeon).", "HSE06 relaxation, with a search for lower states, in our DFT code, 4 runs (60 atoms): 112 to 448 s each on 8 vCPUs (AMD EPYC, Intel Xeon).", "HSE06 band edges of the host in our DFT code (6 atoms): 7 s on 16 vCPUs (AMD EPYC).", "HSE06 relaxation of the host's own cell in our DFT code (6 atoms): 18 s on 8 vCPUs (AMD EPYC).", "HSE06 band edges of the host in our DFT code (6 atoms): 16 s on 8 vCPUs (AMD EPYC).", "HSE06 relaxation, with a search for lower states, in our DFT code, 3 runs (60 atoms): 13 to 24 s each on one H200.", "DD-RSH-CAM single point, with a search for lower states, in our DFT code, 2 runs (60 atoms): 276 to 326 s each on 8 vCPUs (AMD EPYC, Intel Xeon).", "DD-RSH-CAM relaxation, with a search for lower states, in our DFT code (60 atoms): 160 s on 8 vCPUs (AMD EPYC).", "DD-RSH-CAM band edges of the host in our DFT code (6 atoms): 8 s on 16 vCPUs (AMD EPYC).", "DD-RSH-CAM relaxation of the host's own cell in our DFT code (6 atoms): 31 s on 8 vCPUs (Intel Xeon).", "DD-RSH-CAM band edges of the host in our DFT code (6 atoms): 13 s on 8 vCPUs (AMD EPYC).", "DD-RSH-CAM relaxation, with a search for lower states, in our DFT code, 6 runs (60 atoms): 22 to 35 s each on one H200.", "HSE06 single point of a reference in our DFT code, 2 runs (1 to 2 atoms): 18 to 41 s each on 8 vCPUs (AMD EPYC).", "r²SCAN single point, with a search for lower states, in our DFT code, 4 runs (60 atoms): 23 to 43 s each on 8 vCPUs (AMD EPYC, Intel Xeon).", "r²SCAN single point of a reference in our DFT code, 2 runs (1 to 2 atoms): 4 to 8 s each on 8 vCPUs (AMD EPYC).", "G₀W₀ of the host in our DFT code (6 atoms): 6 s on 16 vCPUs (AMD EPYC).", "G₀W₀ of a doped supercell in our DFT code, 2 runs (60 atoms): 52 to 77 s each on 16 vCPUs (AMD EPYC, Intel Xeon)."]}